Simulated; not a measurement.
{"material": "amorphous Si₈₂B₁₈ oxynitride with 82% N", "nominal_atomic_percent": {"B": 7.64, "N": 47.17, "O": 10.36, "Si": 34.83}, "how_its_cells_were_made": "The learned potential PET-MAD-S 1.6 cooled 6 melts of about 100 atoms (starting temperature 3800 to 4200 K) at 110 K/ps, with its pressure corrected to DFT's, to 45% of their starting temperature, and then to 300 K in a few ps. VASP, in r²SCAN+rVV10 without spin, then relaxed each glass's atoms and volume at 0 K. Springs kept the hot anions from pairing. So fast a quench leaves more disorder than a real glass has, and the composition may really crystallise or unmix.", "cell": "Number 1 of 6. One cell's values scatter about the glass's.", "atoms_in_the_cell": {"B": 8, "N": 48, "O": 10, "Si": 35}, "structure": {"method": "A learned potential's quench, last relaxed in r²SCAN+rVV10 by our DFT code.", "cubic_cell_side_angstrom": 10.391, "positions_angstrom": {"B": [[6.14, 1.69, 2.16], [6.8, 0.88, 8.35], [2.42, 2.89, 10.15], [2.02, 4.19, 4.48], [5.9, 8.57, 8.57], [7.86, 9.9, 7.71], [4.34, 4.1, 5.5], [2.07, 5.45, 6.59]], "N": [[1.71, 0.14, 4.75], [3.59, 2.85, 9.28], [4.15, 9.84, 3.33], [3.95, 0.36, 10.26], [0.88, 3.6, 3.75], [2.45, 4.59, 7.65], [1.07, 6.03, 9.57], [4.3, 0.25, 5.9], [10.3, 8.39, 8.69], [7.51, 1.2, 2.09], [1.98, 6.83, 7.1], [5.44, 1.83, 3.47], [0.3, 8.44, 5.99], [10.06, 2.79, 1.38], [9.98, 0.11, 0.35], [8.8, 2.28, 3.85], [2.15, 3.88, 0.73], [8.92, 6.35, 2.42], [5.55, 2.42, 0.99], [6.25, 7.11, 8.76], [6.2, 5.77, 0.81], [8.64, 6.07, 9.89], [0.01, 8.23, 1.21], [1.65, 1.67, 10.22], [7.68, 4.01, 1.59], [3.3, 3.5, 4.6], [7.4, 4.55, 7.55], [1.67, 10.15, 2.01], [0.18, 0.53, 7.14], [0.95, 7.78, 3.76], [1.82, 5.44, 5.21], [8.94, 4.91, 4.91], [6.76, 9.76, 8.63], [9.59, 9.98, 3.43], [6.94, 10.25, 4.56], [9.17, 6.3, 7.41], [6.0, 1.99, 8.67], [2.97, 1.76, 2.4], [4.48, 8.76, 8.31], [1.14, 5.65, 1.92], [4.72, 4.29, 2.52], [8.14, 7.47, 4.96], [8.0, 0.94, 7.57], [3.38, 8.02, 5.29], [9.7, 3.15, 6.46], [2.43, 9.73, 7.45], [3.52, 6.21, 9.94], [4.75, 3.45, 6.73]], "O": [[5.82, 8.47, 6.27], [2.4, 2.06, 6.81], [5.5, 4.6, 9.11], [3.98, 6.79, 2.97], [5.84, 8.0, 3.84], [2.04, 9.09, 9.97], [8.31, 8.9, 6.94], [9.69, 2.39, 9.06], [6.66, 5.67, 3.53], [4.85, 5.3, 5.12]], "Si": [[8.18, 0.66, 3.64], [9.8, 3.37, 4.7], [7.6, 6.04, 8.48], [8.81, 4.63, 6.59], [8.52, 2.66, 2.15], [5.25, 0.4, 4.41], [6.81, 8.57, 5.0], [2.58, 0.58, 6.22], [9.15, 7.7, 6.29], [10.03, 6.68, 9.01], [0.4, 9.04, 10.16], [2.59, 0.8, 0.95], [3.27, 9.67, 9.05], [2.63, 0.29, 3.3], [10.38, 9.84, 1.89], [5.25, 6.07, 9.8], [4.22, 8.19, 3.79], [4.05, 2.84, 3.16], [4.83, 1.84, 9.93], [2.1, 5.57, 0.5], [5.04, 5.63, 3.51], [2.43, 6.09, 8.54], [4.22, 8.95, 6.57], [9.54, 1.74, 7.53], [3.28, 3.13, 7.63], [0.92, 3.86, 2.01], [8.16, 6.07, 3.93], [10.36, 1.77, 0.01], [5.99, 3.6, 7.91], [7.97, 5.68, 1.08], [0.67, 9.41, 7.44], [0.46, 9.33, 4.46], [0.19, 7.0, 2.38], [5.96, 4.1, 1.36], [1.83, 7.21, 5.32]]}}, "density": {"method": "The volume that VASP's r²SCAN+rVV10 gave after the learned potential's quench.", "known_error": "It was 4% from the measured density (root mean square) in 45 oxide glasses and dense films.", "g_per_cm3": 2.81}, "thermal_conductivity": {"method": "Calculated by the harmonic theory of Allen and Feldman, in r²SCAN+rVV10 without spin, by our plane-wave PAW DFT code. That relaxed the cell's atoms again at its volume, to 0.003 eV/Å, and found its force constants by perturbation theory, at 500 eV and Γ. They were interpolated to 4×4×4 wavevectors, with the long-ranged forces of the Born charges. A mode's diffusivity sums its couplings to the others by the heat flux, and we gave that sum's delta function a Gaussian's standard deviation of 1.9 meV, which is four spacings of the lower half of the modes. The modes have Bose–Einstein statistics, and the structure is frozen at every temperature. Anharmonicity, the long free paths of sound waves, any electrons' heat and a film's interfaces are left out.", "known_error": "It usually reads low, and it failed its check on films. For about 55 bulk oxide glasses at room temperature, it gave a median 0.8 of the measured value, and 0.65 to 1.1 for eight in ten. About a quarter of those were measured as diffusivities, which we multiplied by our own heat capacities. For 19 oxide and nitride films the median was 0.8 too, but that range was 0.5 to 1.6, and it predicted the changes between one laboratory's films no better than assuming none. In–Zn and In–Ga–Zn oxides read 0.45 to 0.75, and no oxide of Hf or Zr could be checked. Other temperatures are nearly unchecked, and the cold values can be much lower still, as Si₃N₄'s was at 100 K.", "cautions": ["Some of these results are doubtful; see the notes after them."], "at_300_k_w_per_m_k": 1.28, "along_x_y_and_z_at_300_k_w_per_m_k": [1.28, 1.24, 1.32], "by_temperature_w_per_m_k": {"100 K": 0.444, "150 K": 0.734, "200 K": 0.966, "250 K": 1.15, "300 K": 1.28, "400 K": 1.47, "500 K": 1.59, "600 K": 1.66}, "notes_on_the_results": {"cautions": ["In this cell, halving or doubling the Gaussian changes the value at 100 K by 13%."]}}, "dielectric_response": {"method": "Perturbation theory in r²SCAN+rVV10 by our DFT code, on a shifted 2×2×2 mesh, with the ions' part from the harmonic modes at Γ. One soft mode can dominate that part in a cell.", "known_error": "These weren't themselves checked against measurements. In 356 oxide cells both constants were a median 2% above those of a method in VASP, whose static constant erred by about 25% against measured oxides. That one was 1.6 to 1.8 times too high for five of nine films with much La or Zr, and only 0.4 to 0.6 of the four highest measured constants, those of Nb₂O₅, SrTa₂O₆, LaLuO₃ and a bismuth borate.", "electronic_dielectric_constant": 3.72, "static_dielectric_constant": 7.55, "mean_born_charges_e": {"B": 2.08, "N": -2.32, "O": -1.99, "Si": 3.28}}, "run_times": ["r²SCAN+rVV10 relaxation, perturbation theory with a field and Allen–Feldman sums in our DFT code (101 atoms): 314 s on 16 vCPUs (AMD EPYC)."]}